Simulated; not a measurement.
{"formula": "La4BiNS2", "space_group": "Cmcm", "property": "band gap", "method": {"name": "HSE06, without phonons or spin–orbit coupling, but for the values that name the coupling", "program": "dft", "known_error": "In our tests HSE06 closed several narrow gaps, of up to 0.3 eV, and an optical one of 0.75 eV. A zero can also be false where the real crystal has a lower symmetry."}, "notes": ["The calculation keeps the crystal's symmetry, so it could miss a gap that needs orbitals or charges to order, or atoms to pair."], "values": {"band_gap_eV": 0.0, "band_gap_with_spin_orbit_eV": 0.0}, "structure": {"cell": {"a": 4.251, "b": 14.237, "c": 14.487}, "sites": [["La", "4a", 0, 0, 0], ["La", "4c", 0, 0.4234, 0.25], ["La", "8f", 0, 0.26, 0.6238], ["Bi", "4c", 0, 0.1049, 0.25], ["N", "4c", 0, 0.8366, 0.25], ["S", "8f", 0, 0.3692, 0.0547]], "relaxed_in": "r²SCAN+rVV10", "starting_structure": "a calculated one from the Alexandria database"}, "ground_state": {"method": "r²SCAN+rVV10", "program": "dft", "energy_above_hull_meV_per_atom": 86, "band_gap_eV": 0.0, "band_gap_with_spin_orbit_eV": 0.0, "magnetic_order": "none"}, "notes_on_the_results": {"notes": ["When HSE06 is made self-consistent with spin–orbit coupling, there is still no gap."]}, "run_times": {"this_property": ["HSE06 single point with band energies (16 atoms, 40 k-points, bands at 9 k-points): 54 s on 32 vCPUs (Intel Xeon).", "r²SCAN+SOC single point with band energies (16 atoms, 80 k-points, with a search for the band edges over many further k-points): 35 s on 16 vCPUs (AMD EPYC).", "HSE06+SOC single point with band energies (16 atoms, 40 k-points, bands at 5 k-points): 4.2 min on 32 vCPUs (AMD EPYC).", "r²SCAN single point (16 atoms, 24 k-points): 27 s on 4 vCPUs (Intel Xeon).", "r²SCAN single point (16 atoms, 240 k-points): 13 s on 16 vCPUs (AMD EPYC).", "r²SCAN single point with band energies (16 atoms, 96 k-points, bands at 130 k-points): 18 s on 16 vCPUs (AMD EPYC).", "Together these used 3.0 vCPU-hours."]}}